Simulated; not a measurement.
{"formula": "Hf4Rh7Ge6", "space_group": "Im-3m", "property": "orbital make-up of the electronic states", "method": {"name": "r²SCAN, with Löwdin's projections of the states", "program": "our DFT code", "known_error": "In our tests on 61 crystals, our DFT code and VASP agreed within 0.05 eV on a centre and 1 point on a share nine times in ten, but another choice of orbitals often changes a share by 10 to 60% of itself, and typically moves a centre by 0.1 eV, or by 0.3 for an early metal's d and 0.7 for a metal's p."}, "notes": ["Our DFT code projects the states on free atoms' orbitals, made orthogonal by Löwdin's method, and our own script averages over energy, so counts and shares are approximate.", "A shell's centre is the mean energy of the middle 80% of its filled states, over all its element's atoms, and its marks are the means around their 10% and 90% points. Its count includes its share of the bonds, so a formally empty shell has one too.", "Energies are from the Fermi level, and states are counted down to −12 eV, or −17 for Hf 5d, Ge 4s and Ge 4p. A shell may have gaps between its marks, so its centre is a mean and needn't be a level. Weight in a distant band can pull a mark far out, and the centre too.", "Densities of states are of both spins, and are converged to about 5%, except beside narrow peaks and in dips. Those at the Fermi level are averaged over about 0.1 eV, so beside a steep edge they take in its tail.", "The rest of the states lies in shells that aren't named, such as most elements' outer s, or in no orbital, as between the atoms. Most metals' empty p shells aren't projected on, so their neighbours' counts and shares take in part of that weight.", "These states are calculated without spin–orbit coupling, which would split Hf 5d."], "values": {"filled_shells": {"Hf 5d": {"electrons_per_atom": 2.9, "centre_eV": -3.44, "lower_mark_eV": -7.6, "upper_mark_eV": -0.8}, "Rh 4d": {"electrons_per_atom": 8.3, "centre_eV": -3.49, "lower_mark_eV": -5.7, "upper_mark_eV": -1.6}, "Ge 4s": {"electrons_per_atom": 1.3, "centre_eV": -9.94, "lower_mark_eV": -11.4, "upper_mark_eV": -5.1}, "Ge 4p": {"electrons_per_atom": 2.9, "centre_eV": -4.26, "lower_mark_eV": -6.9, "upper_mark_eV": -1.5}}, "states_at_the_fermi_level_per_eV_per_atom": 0.3, "mean_states_per_eV_per_atom_in_ranges_from_the_fermi_level": {"−1.5 to 0 eV": 0.38, "−0.3 to 0 eV": 0.18, "0 to 0.3 eV": 0.43, "0 to 1.5 eV": 0.59}, "shares_at_the_fermi_level_percent": {"Rh 4d": 52, "Hf 5d": 29, "Ge 4p": 11, "Ge 4s": 6, "the rest": 2}, "states_at_the_fermi_level_per_eV_per_atom_of_its_element": {"Hf 5d": 0.36, "Rh 4d": 0.37, "Ge 4s": 0.05, "Ge 4p": 0.094}}, "structure": {"cell": {"a": 8.117}, "sites": [["Hf", "8c", 0.25, 0.25, 0.25], ["Rh", "2a", 0, 0, 0], ["Rh", "12d", 0.25, 0, 0.5], ["Ge", "12e", 0.3142, 0, 0]], "relaxed_in": "r²SCAN", "starting_structure": "a calculated one from the Alexandria database"}, "ground_state": {"method": "r²SCAN", "program": "our DFT code", "energy_above_hull_meV_per_atom": 0, "magnetic_order": "none"}, "notes_on_the_results": {"notes": ["Within 1.5 eV of the Fermi level the density of states, per eV and atom and averaged over about 0.1 eV, is highest (1.02) at +0.80 eV. It stays above half of that from +0.23 to +1.03 eV. Within 1.5 eV of the Fermi level it is lowest (0.098) at −0.30 eV."]}, "run_times": {"this_property": ["Our DFT code, r²SCAN single point with density of states (17 atoms, 6×6×6 k-mesh, 12×12×12 k-mesh for the density of states): 46 s on 16 vCPUs (Intel Xeon)."]}}